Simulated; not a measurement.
{"formula": "NaAlOS", "space_group": "Pmc2_1", "property": "relaxed structure and formation energy", "method": {"name": "r²SCAN", "program": "dft", "known_error": "On compounds other than oxides and halides in our tests, it missed measured formation enthalpies by 0.06 eV per atom and volumes by 1.6% on average. Its competing phases and elements may have used any of our builds. Put on one zero, their energies agreed within 0.13 meV per atom in nine of ten, but about one magnetic run in fifty ended in another state."}, "notes": ["A learned potential took the relaxation's first steps, and DFT finished it. No distortion of lower symmetry was looked for, except any that an order of spins or orbitals brings, so the crystal may be unstable against one.", "The hull is built from a list of measured and predicted phases of these elements, in the same method. Most of those were relaxed by a learned potential and then loosely by DFT, which in a few left the potential's cell as it was.", "The formation energy is relative to bcc Na, fcc Al, O₂ molecules and orthorhombic S₈.", "Our list of phases has no other structure of this formula, so none was compared.", "The gap in r²SCAN is typically 20 to 30% too narrow, by our tests."], "structure": {"cell": {"a": 3.635, "b": 7.071, "c": 5.508}, "sites": [["Na", "2a", 0, 0.2035, 0], ["Al", "2b", 0.5, 0.3845, 0.416], ["O", "2b", 0.5, 0.4138, 0.0988], ["S", "2a", 0, 0.2026, 0.5061]], "relaxed_in": "r²SCAN", "before_relaxation": {"source": "a calculated one from the Open Quantum Materials Database", "space_group": "Pmc2_1", "cell": {"a": 3.625, "b": 7.043, "c": 5.522}, "sites": [["Na", "2a", 0, 0.2022, 0], ["Al", "2b", 0.5, 0.3831, 0.4175], ["O", "2b", 0.5, 0.4121, 0.0991], ["S", "2a", 0, 0.1993, 0.5083]]}}, "values": {"formation_energy_eV_per_atom": -2.137, "energy_above_hull_meV_per_atom": 60, "cohesive_energy_eV_per_atom": 4.75, "band_gap_eV": 4.09, "gap_is_direct": false, "least_direct_gap_eV": 4.56, "density_g_per_cm3": 2.3, "volume_Å3_per_atom": 17.69, "magnetic_order": "none", "dimensions_of_bonding": 3, "is_polar": true, "nearest_neighbours_Å": {"Al–O": 1.75, "Al–S": 2.28, "Na–O": 2.41}, "neighbours": {"Na": "2 O at 2.41 Å (98° apart) and 3 S (1 at 2.72, 1 at 2.79 and 1 at 2.87 Å) [distorted NaO₂S₃ trigonal bipyramid]", "Al": "2 O at 1.75 and 1.76 Å (118° apart) and 2 S at 2.28 Å [AlO₂S₂ tetrahedron, angles 106 to 118°]", "O": "2 Al at 1.75 and 1.76 Å (132° apart) and 2 Na at 2.41 Å", "S": "2 Al at 2.28 Å (106° apart) and 3 Na (1 at 2.72, 1 at 2.79 and 1 at 2.87 Å)"}, "shortest_distances_of_other_pairs_Å": {"Na–Al": 3.19, "Al–Al": 3.2, "Na–Na": 3.63}, "lowest_mixture_of_other_formulas": [{"formula": "Na3AlS3", "space_group": "P2_1/c", "share_of_atoms": 0.583, "formation_energy_eV_per_atom": -1.404}, {"formula": "Al2O3", "space_group": "R-3c", "share_of_atoms": 0.417, "formation_energy_eV_per_atom": -3.308, "structure_is_from": "the Materials Project"}], "energy_above_that_mixture_meV_per_atom": 60}, "notes_on_the_results": {"notes": ["Through its 2 O and 3 S, Na shares edges with 2 Na and 2 Al, and corners with 4 Na (Na–O/S–Na 98 to 180°) and 6 Al. Through its 2 O and 2 S, Al shares edges with 2 Na, and corners with 6 Na and 4 Al (Al–O/S–Al 106 to 132°).", "No moments survive from a start with parallel spins.", "The band gap is indirect, from a point near k = (0.5, 0, 0.43) to Γ. The least direct gap lies at Γ. Here k is in the reciprocal axes of the conventional cell."]}, "run_times": {"relaxation_and_ground_state": ["The learned potential PET-MAD, first guess at the structure, which DFT may not use (8 atoms): 12 s on 4 vCPUs (AMD EPYC).", "r²SCAN single point, 2 runs (8 atoms): 15 s (72 k-points, spin-polarised) and 15 s (280 k-points) on 4 vCPUs (Intel Xeon).", "r²SCAN relaxation (8 atoms, 72 k-points, 5 steps): 16 s on 4 vCPUs (Intel Xeon).", "r²SCAN single point with band energies, 3 runs (8 atoms, 72 k-points): from 6 s (bands at 7 k-points) to 17 s (bands at 112 k-points) on 4 vCPUs (Intel Xeon), summing to 30 s.", "Together these used 5.9 vCPU-minutes."]}}